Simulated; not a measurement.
{"formula": "La4Ni3Sn8", "space_group": "Pmm2", "property": "relaxed structure and formation energy", "method": {"name": "r²SCAN", "program": "dft", "known_error": "On alloys and other crystals with few anions or none in our tests, it missed measured formation enthalpies by 0.05 eV per atom and volumes by 1.5% on average. Its competing phases and elements may have used any of our builds. Put on one zero, their energies agreed within 0.13 meV per atom in nine of ten, but about one magnetic run in fifty ended in another state."}, "notes": ["The values with spin–orbit coupling rest on a further run, with no atom moved. All the others leave it out.", "The hull is built from a list of measured and predicted phases of these elements, in the same method. Most of those were relaxed by a learned potential and then loosely by DFT, which in a few left the potential's cell as it was.", "In our tests the cohesive energies of 22 transition metals missed by 0.4 eV per atom on average, and a compound carries its elements' errors in proportion.", "The states at the Fermi level are averaged over about 0.1 eV.", "A label such as La1 counts that element's sites, in the structure's order.", "The formation energy is relative to double hcp La, ferromagnetic fcc Ni and grey Sn.", "Our list of phases has no other structure of this formula, so none was compared.", "The relaxed crystal is itself among the listed phases, one from the Materials Project.", "r²SCAN puts grey tin, the reference for Sn, about 0.1 eV per atom too far below white tin, the metal (against the real difference in Mehl et al., arXiv:2010.07168). So a metal's formation energy can be about 0.1 eV too high for each Sn atom, as our fit to measured intermetallics also finds, with a wide scatter. That changes its energy above the hull only where elemental Sn is a competing phase."], "values": {"formation_energy_eV_per_atom": -0.705, "energy_above_hull_meV_per_atom": 1, "cohesive_energy_eV_per_atom": 4.42, "band_gap_eV": 0.0, "states_at_fermi_level_per_eV_per_atom": 0.45, "unenhanced_sommerfeld_coefficient_mJ_per_K2_per_mol_of_atoms": 1.07, "density_g_per_cm3": 7.48, "volume_Å3_per_atom": 24.89, "magnetic_order": "none", "formation_energy_with_spin_orbit_eV_per_atom": -0.707, "band_gap_with_spin_orbit_eV": 0.0, "states_at_fermi_level_with_spin_orbit_per_eV_per_atom": 0.45, "dimensions_of_bonding": 3, "is_polar": true, "nearest_neighbours_Å": {"Ni–Sn": 2.49, "Sn–Sn": 2.86, "La–Sn": 3.34}, "neighbours": {"La1": "10 Sn (2 at 3.34, 6 at 3.35 and 2 at 3.60 Å)", "La2, La3 and La4": "10 Sn at 3.36 to 3.73 Å and 4 Ni at 3.48 to 3.53 Å", "Ni1, Ni2 and Ni3": "5 Sn at 2.49 to 2.59 Å and 4 La at 3.48 to 3.53 Å", "Sn1 and Sn8": "4 Ni at 2.57 to 2.59 Å, 4 Sn at 3.21 Å and 4 La at 3.43 Å", "Sn2, Sn3 and Sn5": "1 Ni at 2.49 to 2.50 Å, 2 Sn at 2.86 to 2.90 Å and 6 La at 3.36 to 3.68 Å", "Sn4 and Sn6": "2 Ni at 2.56 to 2.58 Å (124° apart), 4 Sn at 3.21 Å and 4 La at 3.34 to 3.52 Å", "Sn7": "2 Sn at 2.90 Å (103° apart) and 6 La (4 at 3.35 and 2 at 3.73 Å)"}, "lowest_mixture_of_other_formulas": [{"formula": "LaNiSn2", "space_group": "Cmcm", "share_of_atoms": 0.533, "formation_energy_eV_per_atom": -0.698, "structure_is_from": "the Materials Project"}, {"formula": "La2NiSn4", "space_group": "Amm2", "share_of_atoms": 0.467, "formation_energy_eV_per_atom": -0.716, "structure_is_from": "the Materials Project"}], "energy_above_that_mixture_meV_per_atom": 1}, "structure": {"cell": {"a": 4.543, "b": 4.529, "c": 18.14}, "sites": [["La", "1a", 0, 0, 0], ["La", "1b", 0, 0.5, 0.217], ["La", "1c", 0.5, 0, 0.5007], ["La", "1d", 0.5, 0.5, 0.7161], ["Ni", "1a", 0, 0, 0.7978], ["Ni", "1b", 0, 0.5, 0.427], ["Ni", "1c", 0.5, 0, 0.2916], ["Sn", "1a", 0, 0, 0.3592], ["Sn", "1a", 0, 0, 0.6601], ["Sn", "1b", 0, 0.5, 0.564], ["Sn", "1b", 0, 0.5, 0.8639], ["Sn", "1c", 0.5, 0, 0.154], ["Sn", "1c", 0.5, 0, 0.8649], ["Sn", "1d", 0.5, 0.5, 0.0539], ["Sn", "1d", 0.5, 0.5, 0.3589]], "relaxed_in": "r²SCAN", "before_relaxation": {"source": "a calculated one from the Materials Project", "space_group": "Pmm2", "cell": {"a": 4.553, "b": 4.569, "c": 18.193}, "sites": [["La", "1a", 0, 0, 0], ["La", "1b", 0, 0.5, 0.2177], ["La", "1c", 0.5, 0, 0.4998], ["La", "1d", 0.5, 0.5, 0.7136], ["Ni", "1a", 0, 0, 0.7943], ["Ni", "1b", 0, 0.5, 0.425], ["Ni", "1c", 0.5, 0, 0.293], ["Sn", "1a", 0, 0, 0.3595], ["Sn", "1a", 0, 0, 0.6566], ["Sn", "1b", 0, 0.5, 0.5613], ["Sn", "1b", 0, 0.5, 0.8624], ["Sn", "1c", 0.5, 0, 0.156], ["Sn", "1c", 0.5, 0, 0.8627], ["Sn", "1d", 0.5, 0.5, 0.0562], ["Sn", "1d", 0.5, 0.5, 0.3575]]}}, "notes_on_the_results": {"notes": ["DFT reaches this structure both by itself and after a learned potential has taken the relaxation's first steps. No distortion of lower symmetry was looked for, except any that an order of spins or orbitals brings, so the crystal may be unstable against one.", "No lower state came from starting with parallel or opposed spins."]}, "run_times": {"relaxation_and_ground_state": ["The learned potential PET-OMat, first guess at the structure, which DFT may not use (15 atoms): 8 s on 4 vCPUs (Intel Xeon).", "r²SCAN single point, 11 runs (15 atoms): from 21 s (80 k-points, light settings) to 54 s (80 k-points, spin-polarised, light settings) on 4 vCPUs (AMD EPYC), summing to 6.9 min.", "r²SCAN single point, 4 runs: from 19 s (15 atoms, 224 k-points) to 33 s (30 atoms, 40 k-points, spin-polarised, light settings) on 16 vCPUs (AMD EPYC), summing to 1.9 min.", "r²SCAN relaxation (15 atoms, 112 k-points, 5 steps): 29 s on 16 vCPUs (AMD EPYC).", "r²SCAN relaxation (15 atoms, 36 k-points, 4 steps): 25 s on 4 vCPUs (AMD EPYC).", "r²SCAN single point with band energies (15 atoms, 140 k-points, bands at 138 k-points): 43 s on 16 vCPUs (AMD EPYC).", "r²SCAN single point with density of states (15 atoms, 50 k-points, 400-point k-mesh for the density of states): 23 s on 16 vCPUs (AMD EPYC).", "r²SCAN+SOC single point with density of states (15 atoms, 50 k-points, 400-point k-mesh for the density of states): 83 s on 16 vCPUs (AMD EPYC).", "Together these used 1.8 vCPU-hours."]}}